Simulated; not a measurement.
{"material": "amorphous Hf₆₀Ti₄₀ oxide", "family": "amorphous high-κ oxides", "design": {"base": "Hf", "second": "Ti", "second_percent": 40, "third": null, "third_percent": 0, "fourth": null, "fourth_percent": 0, "nitrogen": 0}, "nominal_atomic_percent": {"Hf": 20.0, "O": 66.67, "Ti": 13.33}, "method": "One cell of this glass, which learned potentials quenched from the melt and DFT then relaxed. One cell's values scatter about the glass's. Springs kept the hot anions from pairing. So fast a quench leaves more disorder than a real glass has, and the composition may really crystallise or unmix. VASP then calculated the cells in r²SCAN+rVV10 at one k-point, without spin. A learned potential proposes how the ions follow a strain or a field, and directions in which it slides are pinned. That can leave one cell's modulus a fifth too high. The moduli are Voigt's averages, an upper bound. Neighbours are counted within 1.32 times the cation's usual distance to its three nearest anions, and their means are over the cations. The mean bond length averages each kind of bond's median. The formation energy is from the elements' crystals and molecules, with no correction. The electrons' responses are plain r²SCAN's. The spectrum is of independent electrons on a finer mesh, with the empty bands raised by HSE06's shift. Tauc's line is fitted where α is 30,000 to 200,000 per cm, and no gap is given where it ends well below the cells' lowest transitions. The index is at 633 nm, from ε∞ in a finite field, with that spectrum's dispersion.", "check_against_measurements": {"summary": "Against measurements on dense films and bulk glasses of oxides and oxynitrides, this method's mean error, and its root-mean-square error in a change, were: density 1% low and 5% (45 cases); Young's modulus 18% low and 21% (29 cases); index 1% high and 3% (34 cases); dielectric constant κ 3% low and 37% (76 cases); Tauc gap 13% low and 23% (31 cases, and 1 with no value). Over amorphous materials of all sorts, they were 1% high and 2% for 50 bond lengths, and 1% high and 13% for 53 coordination numbers. No formation energy or thermal conductivity was compared.", "properties": {"density": {"bar": "met", "least_change_taken_as_resolved": "12%"}, "Young's modulus": {"bar": "missed, with an error in a change of 21% (23% among films), against a bar of 11% and 64% for predicting no change", "least_change_taken_as_resolved": "26%"}, "refractive index": {"bar": "missed, with an error in a change of 4.1% among films, against a bar of 3.5% and 19% for predicting no change", "least_change_taken_as_resolved": "7%"}, "dielectric constant κ": {"bar": "missed, with an error in a change of 37% (45% among films), against a bar of 15% and 90% for predicting no change", "least_change_taken_as_resolved": "57%"}, "Tauc gap": {"bar": "missed, with an error in a change of 23%, against a bar of 9% and 39% for predicting no change", "least_change_taken_as_resolved": "26%"}, "mean bond length": {"bar": "missed, with an error in a change of 2.7% among films, against a bar of 2% and 22% for predicting no change", "least_change_taken_as_resolved": "4%"}, "mean coordination number": {"bar": "missed, with an error in a change of 13% (15% among films), against a bar of 10% and 69% for predicting no change", "least_change_taken_as_resolved": "17%"}}}, "atoms_in_the_cell": {"Hf": 20, "O": 68, "Ti": 14}, "density_g_per_cm3": 7.378, "youngs_modulus_gpa": 148.826, "mean_coordination": 6.147, "mean_bond_length_angstrom": 2.039, "formation_energy_ev_per_atom": -3.556, "bulk_modulus_gpa": 134.167, "shear_modulus_gpa": 56.583, "failures": [], "structure_from_the_learned_potential": {"cubic_cell_side_angstrom": 10.661, "positions_angstrom": {"Hf": [[8.266, 1.591, 10.012], [1.195, 4.989, 6.833], [6.577, 2.508, 4.073], [5.707, 7.544, 6.723], [2.565, 7.482, 8.772], [7.545, 9.292, 0.697], [0.962, 10.364, 9.625], [10.295, 10.433, 1.99], [0.895, 0.777, 4.709], [4.236, 9.674, 0.768], [1.029, 2.731, 1.457], [6.714, 0.555, 6.636], [5.039, 2.62, 0.641], [5.003, 6.563, 1.192], [10.287, 4.438, 9.547], [9.315, 3.644, 4.634], [0.601, 8.735, 6.407], [8.427, 8.939, 8.232], [9.926, 1.754, 7.255], [8.217, 4.35, 1.596]], "O": [[0.951, 0.869, 0.66], [4.007, 3.102, 9.584], [7.566, 10.332, 9.638], [3.553, 2.779, 7.157], [4.635, 0.784, 10.393], [10.568, 5.256, 5.253], [5.998, 7.857, 3.142], [4.633, 0.362, 7.238], [8.375, 2.462, 3.222], [6.687, 1.831, 8.316], [6.144, 10.152, 1.932], [10.595, 9.18, 0.354], [8.805, 8.775, 2.311], [3.51, 6.501, 10.371], [8.627, 0.466, 1.058], [8.6, 0.124, 7.294], [7.509, 6.919, 7.575], [8.015, 6.866, 4.625], [0.335, 1.6, 2.955], [2.843, 4.86, 5.616], [4.306, 3.324, 4.254], [2.701, 9.194, 10.099], [10.597, 7.691, 4.408], [5.664, 8.372, 0.206], [0.184, 6.844, 1.839], [2.237, 6.708, 3.757], [3.082, 2.177, 1.888], [4.376, 7.403, 8.016], [1.955, 9.446, 4.973], [1.692, 4.298, 2.881], [4.618, 8.871, 5.343], [0.139, 2.543, 5.447], [3.881, 10.267, 2.921], [4.589, 5.74, 3.022], [8.489, 7.961, 10.076], [2.498, 9.264, 7.435], [6.603, 9.285, 7.269], [0.484, 0.261, 6.603], [2.896, 1.062, 4.952], [3.649, 8.01, 1.858], [9.967, 5.683, 7.813], [9.274, 8.262, 6.378], [10.6, 9.04, 8.396], [9.766, 3.062, 0.495], [7.399, 9.63, 4.679], [5.977, 2.842, 6.032], [5.67, 0.715, 4.682], [8.709, 3.266, 8.634], [4.496, 4.554, 0.778], [8.233, 2.115, 5.919], [7.031, 2.964, 0.415], [9.173, 5.537, 0.181], [1.47, 4.068, 10.581], [10.028, 10.192, 4.125], [1.385, 9.436, 2.466], [5.53, 1.954, 2.475], [6.893, 5.91, 1.584], [8.167, 4.579, 6.122], [0.733, 6.604, 9.768], [5.508, 5.96, 5.448], [10.074, 1.065, 9.185], [5.703, 4.541, 7.749], [1.436, 7.032, 7.002], [0.533, 3.411, 7.918], [7.063, 4.429, 3.578], [2.256, 1.024, 8.775], [2.654, 5.274, 8.329], [9.715, 4.73, 2.924]], "Ti": [[6.406, 6.158, 3.858], [10.171, 7.299, 0.191], [4.469, 3.978, 6.343], [3.15, 4.912, 3.765], [3.12, 4.704, 9.996], [0.419, 6.157, 3.443], [3.884, 1.536, 3.405], [8.89, 8.59, 4.166], [3.88, 1.507, 8.576], [3.459, 10.069, 6.127], [5.835, 9.619, 3.67], [2.594, 8.58, 3.289], [7.123, 3.512, 7.437], [8.843, 6.292, 6.503]]}}, "structure_relaxed_by_dft": {"cubic_cell_side_angstrom": 10.624, "positions_angstrom": {"Hf": [[8.225, 1.578, 9.965], [1.189, 4.946, 6.804], [6.61, 2.474, 4.063], [5.698, 7.498, 6.69], [2.534, 7.457, 8.733], [7.513, 9.246, 0.696], [0.94, 10.332, 9.607], [10.229, 10.423, 1.997], [0.906, 0.783, 4.702], [4.205, 9.64, 0.766], [1.019, 2.737, 1.473], [6.69, 0.541, 6.587], [5.011, 2.61, 0.644], [4.985, 6.54, 1.175], [10.257, 4.413, 9.524], [9.303, 3.621, 4.588], [0.595, 8.7, 6.37], [8.399, 8.911, 8.209], [9.895, 1.756, 7.222], [8.198, 4.285, 1.597]], "O": [[0.932, 0.882, 0.677], [3.999, 3.105, 9.539], [7.522, 10.28, 9.604], [3.541, 2.768, 7.119], [4.604, 0.778, 10.355], [10.5, 5.252, 5.233], [5.992, 7.838, 3.097], [4.626, 0.352, 7.211], [8.361, 2.508, 3.077], [6.66, 1.819, 8.282], [6.108, 10.133, 1.913], [10.511, 9.167, 0.361], [8.765, 8.751, 2.325], [3.514, 6.479, 10.312], [8.572, 0.467, 1.052], [8.556, 0.154, 7.285], [7.493, 6.872, 7.552], [7.977, 6.852, 4.623], [0.304, 1.632, 2.981], [2.839, 4.847, 5.6], [4.309, 3.32, 4.257], [2.671, 9.146, 10.068], [10.567, 7.674, 4.386], [5.636, 8.339, 0.207], [0.232, 6.843, 1.825], [2.238, 6.686, 3.769], [3.071, 2.171, 1.896], [4.346, 7.355, 7.962], [1.95, 9.425, 4.943], [1.689, 4.302, 2.888], [4.614, 8.819, 5.32], [0.177, 2.565, 5.454], [3.872, 10.217, 2.913], [4.588, 5.735, 3.018], [8.443, 7.917, 10.04], [2.475, 9.232, 7.403], [6.579, 9.24, 7.245], [0.475, 0.258, 6.582], [2.908, 1.065, 4.946], [3.615, 7.964, 1.843], [9.945, 5.654, 7.796], [9.229, 8.248, 6.347], [10.561, 8.995, 8.369], [9.724, 3.039, 0.481], [7.355, 9.624, 4.691], [5.983, 2.834, 6.029], [5.609, 0.72, 4.652], [8.678, 3.244, 8.595], [4.458, 4.534, 0.805], [8.215, 2.038, 5.717], [6.993, 2.962, 0.385], [9.154, 5.518, 0.2], [1.461, 4.054, 10.565], [9.987, 10.167, 4.135], [1.38, 9.462, 2.447], [5.53, 1.966, 2.466], [6.86, 5.854, 1.629], [8.164, 4.515, 6.134], [0.745, 6.583, 9.737], [5.49, 5.918, 5.416], [10.041, 1.058, 9.149], [5.663, 4.551, 7.751], [1.424, 6.992, 6.956], [0.532, 3.379, 7.914], [7.103, 4.406, 3.632], [2.252, 1.019, 8.752], [2.604, 5.244, 8.304], [9.726, 4.716, 2.888]], "Ti": [[6.4, 6.124, 3.818], [10.137, 7.271, 0.193], [4.462, 3.966, 6.304], [3.154, 4.913, 3.761], [3.103, 4.69, 9.965], [0.424, 6.133, 3.431], [3.896, 1.545, 3.419], [8.85, 8.585, 4.18], [3.876, 1.5, 8.551], [3.46, 10.019, 6.103], [5.802, 9.585, 3.638], [2.563, 8.55, 3.265], [7.07, 3.52, 7.45], [8.821, 6.247, 6.48]]}}, "run_times": ["melt and quench on the learned potential PET-MAD-S 1.6, 6 runs (99 to 102 atoms): 3,367 to 4,366 s each on 4 vCPUs (Intel Xeon).", "r²SCAN+rVV10 relaxation in VASP, 6 runs (99 to 102 atoms): 346 to 2,647 s each on 16 vCPUs (AMD EPYC, Intel Xeon).", "r²SCAN response to a field in VASP, 4 runs (99 to 102 atoms): 944 to 1,844 s each on 16 vCPUs (AMD EPYC, Intel Xeon).", "r²SCAN+rVV10 force constants in VASP, 4 runs (99 to 102 atoms): 697 to 1,982 s each on 16 vCPUs (AMD EPYC, Intel Xeon).", "r²SCAN+rVV10 elastic constants in VASP, 6 runs (99 to 102 atoms): 1,072 to 3,913 s each on 16 vCPUs (AMD EPYC, Intel Xeon).", "HSE06 levels in VASP, 4 runs (99 to 102 atoms): 209 to 369 s each on 16 vCPUs (AMD EPYC, Intel Xeon).", "r²SCAN optical spectrum in VASP, 4 runs (99 to 102 atoms): 543 to 974 s each on 16 vCPUs (AMD EPYC, Intel Xeon)."]}